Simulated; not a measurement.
{"formula": "Bi4Te3", "space_group": "R-3m", "property": "surface energy and work function", "of": {"face": "(1 0 -1 1)", "termination": "Te, with Bi at 1.12 Å beneath it as cut"}, "method": {"name": "r²SCAN+rVV10 on a slab", "program": "dft", "known_error": "In our r²SCAN tests, work functions were 0.2 eV too low on average and up to 0.7 (37 faces of 16 crystals), and five elements' mean surface energies within 21% of measurement; compounds' are untested."}, "notes": ["The surface stress is rough: in our test on one face of a metal, it went from 0.8 to 1.9 N/m with the mesh and the thickness.", "Layers, chains or molecules can stay where the learned potential left them, with forces under the limit, so the outer atoms' moves are unsure.", "The cut isn't flat, but goes round some atoms.", "The cut breaks 6.3 Bi–Te (3.08 to 3.25 Å) and 1.6 Bi–Bi (3.05 Å) bonds per nm², besides 6.3 Bi–Te (3.62 Å) contacts, for the two new faces together.", "The slab is bare and stoichiometric. A learned potential (PET-OMat) chose its cut and starting positions, from which r²SCAN+rVV10 relaxed it, with its middle held. A reconstruction may have been missed, and no other thickness was tried.", "The values leave out spin–orbit coupling."], "caution": "The crystal's structure or ground state is in some doubt; see the notes after the results.", "structure": {"cell": {"a": 4.449, "c": 42.438}, "sites": [["Bi", "6c", 0, 0, 0.1472], ["Bi", "6c", 0, 0, 0.2863], ["Te", "3a", 0, 0, 0], ["Te", "6c", 0, 0, 0.4205]], "relaxed_in": "r²SCAN+rVV10", "starting_structure": "a measured one from the Crystallography Open Database", "slab": {"atoms": 28, "thickness_A": 15.3, "surface_cell": {"a": 4.45, "b": 14.38, "gamma": 98.9}}}, "values": {"surface_energy_J_per_m2": 0.54, "work_function_eV": 4.53, "tensile_surface_stress_averaged_over_directions_N_per_m": 0.6, "outer_atoms_move_out_from_slab_middle_A": {"Te": -0.08}}, "ground_state": {"method": "r²SCAN+rVV10", "program": "dft", "energy_above_hull_meV_per_atom": 0, "magnetic_order": "none"}, "notes_on_the_results": {"notes": ["The remaining notes are on the crystal's structure and ground state.", "The ground state's bands, in r²SCAN+rVV10, touch or overlap only slightly, and that functional can close a real gap."]}, "run_times": {"this_property": ["The learned potential PET-OMat, first guess at the structure, which DFT may not use (7 atoms): 10 s on 4 vCPUs (AMD EPYC).", "The learned potential PET-OMat, screening and relaxations of candidate slabs, 3 runs (at most 128 atoms): from 42 s (1 face) to 3.6 min (15 faces) on 16 vCPUs (AMD EPYC), summing to 5.1 min.", "r²SCAN+rVV10 relaxation in a fixed cell, 4 runs (cell with vacuum): from 42 s (7 atoms, 81 k-points, 5 steps) to 17 min (56 atoms, 15 k-points, 5 steps) on 16 vCPUs (AMD EPYC), summing to 28 min.", "r²SCAN+rVV10 single point (7 atoms, 169 k-points, cell with vacuum): 45 s on 4 vCPUs (Intel Xeon).", "r²SCAN+rVV10 single point, 7 runs: from 16 s (7 atoms, 845 k-points) to 21 min (56 atoms, 28 k-points, cell with vacuum) on 16 vCPUs (AMD EPYC), summing to 29 min.", "r²SCAN+rVV10 single point with band energies (7 atoms, 169 k-points, bands at 16 k-points, cell with vacuum): 68 s on 4 vCPUs (AMD EPYC).", "Together these used 17 vCPU-hours.", "These runs were for 4 cuts of its faces together."]}}